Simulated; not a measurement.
{"material": "amorphous Si₆₅Al₂₇La₈ oxynitride with 53% N", "family": "silicate glasses and oxynitrides", "design": {"base": "Si", "second": "Al", "second_percent": 27, "third": "La", "third_percent": 8, "fourth": null, "fourth_percent": 0, "nitrogen": 53}, "nominal_atomic_percent": {"Al": 11.05, "La": 3.28, "N": 31.3, "O": 27.76, "Si": 26.61}, "method": "One cell of this glass, which learned potentials quenched from the melt and DFT then relaxed. One cell's values scatter about the glass's. Springs kept the hot anions from pairing. So fast a quench leaves more disorder than a real glass has, and the composition may really crystallise or unmix. VASP then calculated the cells in r²SCAN+rVV10 at one k-point, without spin. A cell counts as relaxed if no force is over 0.15 eV/Å. A learned potential proposes how the ions follow a strain or a field, and directions in which it slides are pinned. That can leave one cell's modulus a fifth too high. The moduli are Voigt's averages, an upper bound. Neighbours are counted within 1.32 times the cation's usual distance to its three nearest anions, and their means are over the cations. The mean bond length averages each kind of bond's median. The formation energy is from the elements' crystals and molecules, whose runs had their own cutoff and k-meshes, with no correction. The electrons' responses are plain r²SCAN's. The spectrum is of independent electrons on a finer mesh, with the empty bands raised by HSE06's shift. Tauc's line is fitted where α is 30,000 to 200,000 per cm, and no gap is given where it ends well below the cells' lowest transitions. The index is at 633 nm, from ε∞ in a finite field, with that spectrum's dispersion.", "check_against_measurements": {"summary": "Against measurements on dense films and bulk glasses of oxides and oxynitrides, this method's mean error, and its root-mean-square error in a change, were: density 1% low and 5% (45 cases); Young's modulus 18% low and 21% (29 cases); index 1% high and 3% (34 cases); dielectric constant κ 3% low and 37% (76 cases); Tauc gap 13% low and 23% (31 cases, and 1 with no value). Over amorphous materials of all sorts, they were 1% high and 2% for 50 bond lengths, and 1% high and 13% for 53 coordination numbers. No formation energy or thermal conductivity was compared.", "properties": {"density": {"bar": "met", "least_change_taken_as_resolved": "12%"}, "Young's modulus": {"bar": "missed, with an error in a change of 21% (23% among films), against a bar of 11% and 64% for predicting no change", "least_change_taken_as_resolved": "26%"}, "refractive index": {"bar": "missed, with an error in a change of 4.1% among films, against a bar of 3.5% and 19% for predicting no change", "least_change_taken_as_resolved": "7%"}, "dielectric constant κ": {"bar": "missed, with an error in a change of 37% (45% among films), against a bar of 15% and 90% for predicting no change", "least_change_taken_as_resolved": "45%"}, "Tauc gap": {"bar": "missed, with an error in a change of 23%, against a bar of 9% and 39% for predicting no change", "least_change_taken_as_resolved": "26%"}, "mean bond length": {"bar": "missed, with an error in a change of 2.7% among films, against a bar of 2% and 22% for predicting no change", "least_change_taken_as_resolved": "4%"}, "mean coordination number": {"bar": "missed, with an error in a change of 13% (15% among films), against a bar of 10% and 69% for predicting no change", "least_change_taken_as_resolved": "17%"}}}, "atoms_in_the_cell": {"Al": 11, "La": 3, "N": 32, "O": 27, "Si": 27}, "density_g_per_cm3": 3.294, "youngs_modulus_gpa": 165.55, "mean_coordination": 4.341, "mean_bond_length_angstrom": 1.864, "formation_energy_ev_per_atom": -2.008, "bulk_modulus_gpa": 122.715, "shear_modulus_gpa": 64.914, "failures": [], "structure_from_the_learned_potential": {"cubic_cell_side_angstrom": 10.589, "positions_angstrom": {"Al": [[3.017, 6.642, 5.651], [7.844, 0.53, 8.027], [8.092, 6.16, 0.214], [3.696, 7.739, 8.464], [1.853, 3.9, 5.491], [2.245, 10.077, 7.459], [3.596, 9.9, 1.339], [9.686, 4.183, 6.773], [4.025, 3.794, 7.891], [9.651, 1.134, 10.287], [0.144, 4.507, 10.51]], "La": [[10.475, 6.115, 4.534], [1.059, 7.885, 10.38], [7.155, 9.887, 4.725]], "N": [[9.699, 0.874, 8.365], [1.147, 9.635, 3.726], [8.039, 3.759, 7.332], [8.125, 7.811, 3.58], [9.196, 4.769, 0.869], [2.808, 10.518, 5.705], [6.773, 0.764, 2.841], [9.641, 8.348, 8.608], [2.93, 0.653, 0.265], [9.162, 10.191, 2.598], [5.546, 4.984, 7.709], [0.199, 1.099, 4.501], [6.065, 3.584, 5.425], [4.033, 4.785, 1.382], [6.23, 6.277, 0.552], [7.474, 9.946, 9.499], [5.298, 1.818, 0.906], [2.775, 4.698, 8.972], [8.676, 7.891, 0.688], [10.498, 3.766, 5.143], [0.247, 5.883, 9.054], [8.144, 1.68, 0.558], [0.61, 9.608, 6.596], [3.581, 6.895, 10.184], [8.017, 6.003, 8.979], [0.498, 3.525, 7.764], [3.387, 3.122, 6.185], [0.519, 2.386, 10.216], [1.705, 5.55, 6.411], [5.128, 1.16, 4.718], [8.498, 5.113, 3.57], [9.106, 2.491, 2.857]], "O": [[2.503, 8.993, 8.849], [6.807, 3.856, 1.722], [9.549, 6.049, 6.723], [4.354, 2.925, 3.305], [4.232, 2.582, 9.103], [5.021, 9.085, 4.651], [2.233, 2.903, 1.63], [6.662, 1.457, 7.21], [1.829, 1.054, 8.139], [4.937, 0.181, 9.221], [8.379, 1.955, 5.367], [5.951, 5.917, 3.126], [8.386, 9.89, 6.815], [4.37, 5.662, 5.271], [1.544, 5.388, 0.677], [2.547, 8.541, 1.717], [6.766, 3.601, 9.727], [3.971, 0.161, 2.844], [2.156, 7.195, 4.114], [0.126, 7.741, 2.369], [10.013, 10.005, 10.566], [6.899, 6.274, 5.494], [5.455, 8.134, 9.056], [0.727, 0.825, 1.712], [2.241, 4.38, 3.764], [5.139, 9.023, 0.621], [3.521, 7.81, 6.803]], "Si": [[0.594, 1.998, 8.454], [8.24, 1.093, 2.184], [7.359, 6.299, 3.91], [4.291, 1.42, 10.141], [3.036, 5.301, 10.559], [8.591, 4.069, 2.29], [6.746, 2.657, 0.442], [9.058, 8.405, 2.31], [3.138, 3.848, 2.555], [9.712, 2.429, 4.496], [1.682, 1.688, 0.745], [5.876, 9.614, 9.73], [4.623, 2.717, 5.136], [4.126, 10.399, 4.689], [5.72, 5.222, 5.996], [7.073, 4.641, 8.444], [7.235, 2.697, 6.301], [8.817, 9.019, 10.02], [1.188, 10.431, 5.231], [9.855, 9.754, 7.519], [5.223, 1.382, 2.797], [9.435, 6.591, 8.262], [1.399, 5.01, 8.014], [1.619, 8.234, 3.026], [5.136, 7.367, 10.57], [5.669, 5.193, 1.725], [0.124, 0.196, 3.048]]}}, "structure_relaxed_by_dft": {"cubic_cell_side_angstrom": 10.585, "positions_angstrom": {"Al": [[2.993, 6.709, 5.677], [7.851, 0.515, 8.008], [8.091, 6.146, 0.224], [3.662, 7.739, 8.505], [1.85, 3.913, 5.499], [2.275, 9.96, 7.424], [3.589, 9.9, 1.336], [9.69, 4.152, 6.762], [4.034, 3.799, 7.886], [9.667, 1.133, 10.271], [0.147, 4.49, 10.51]], "La": [[10.46, 6.133, 4.542], [1.029, 7.859, 10.411], [7.167, 9.899, 4.716]], "N": [[9.718, 0.853, 8.342], [1.159, 9.656, 3.701], [8.043, 3.74, 7.35], [8.145, 7.801, 3.59], [9.188, 4.753, 0.86], [2.808, 10.527, 5.683], [6.768, 0.764, 2.824], [9.647, 8.32, 8.597], [2.92, 0.661, 0.267], [9.152, 10.176, 2.585], [5.552, 4.983, 7.717], [0.18, 1.1, 4.493], [6.058, 3.605, 5.425], [4.031, 4.779, 1.388], [6.236, 6.276, 0.572], [7.468, 9.923, 9.48], [5.289, 1.821, 0.908], [2.781, 4.72, 8.958], [8.699, 7.878, 0.686], [10.496, 3.776, 5.122], [0.23, 5.837, 9.054], [8.141, 1.673, 0.532], [0.611, 9.561, 6.553], [3.584, 6.889, 10.207], [8.009, 6.003, 8.981], [0.547, 3.487, 7.703], [3.396, 3.153, 6.183], [0.541, 2.398, 10.178], [1.702, 5.577, 6.413], [5.133, 1.174, 4.705], [8.495, 5.112, 3.561], [9.093, 2.487, 2.847]], "O": [[2.454, 8.974, 8.923], [6.804, 3.851, 1.731], [9.542, 6.021, 6.724], [4.343, 2.927, 3.306], [4.231, 2.584, 9.097], [5.036, 9.09, 4.676], [2.214, 2.904, 1.651], [6.663, 1.436, 7.188], [1.834, 0.972, 8.103], [4.921, 0.174, 9.204], [8.372, 1.972, 5.359], [5.943, 5.904, 3.148], [8.394, 9.867, 6.801], [4.378, 5.77, 5.336], [1.545, 5.375, 0.681], [2.562, 8.525, 1.725], [6.751, 3.622, 9.741], [3.974, 0.156, 2.844], [2.148, 7.219, 4.135], [0.132, 7.747, 2.376], [10.012, 9.994, 10.543], [6.922, 6.268, 5.507], [5.439, 8.122, 9.051], [0.684, 0.843, 1.684], [2.248, 4.403, 3.774], [5.152, 9.03, 0.627], [3.391, 7.937, 6.844]], "Si": [[0.633, 1.962, 8.415], [8.23, 1.087, 2.164], [7.36, 6.297, 3.918], [4.282, 1.418, 10.134], [3.038, 5.297, 10.557], [8.589, 4.064, 2.288], [6.742, 2.651, 0.438], [9.056, 8.404, 2.308], [3.132, 3.857, 2.561], [9.706, 2.441, 4.479], [1.676, 1.699, 0.741], [5.87, 9.611, 9.716], [4.625, 2.725, 5.137], [4.132, 10.406, 4.684], [5.722, 5.243, 6.013], [7.074, 4.641, 8.45], [7.224, 2.702, 6.3], [8.814, 9.001, 10.001], [1.192, 10.444, 5.215], [9.871, 9.728, 7.507], [5.22, 1.391, 2.795], [9.431, 6.567, 8.262], [1.397, 4.999, 8.007], [1.625, 8.243, 3.029], [5.136, 7.361, 0.003], [5.668, 5.191, 1.738], [0.112, 0.205, 3.034]]}}, "run_times": ["melt and quench on the learned potential PET-MAD-S 1.6 (with VASP's single points, to correct its pressure), 6 runs (98 to 100 atoms): 7,357 to 8,434 s each on 4 vCPUs (AMD EPYC).", "r²SCAN+rVV10 relaxation in VASP, 6 runs (98 to 100 atoms): 207 to 536 s each on 16 vCPUs (AMD EPYC, Intel Xeon).", "r²SCAN response to a field in VASP, 4 runs (98 to 100 atoms): 1,042 to 1,936 s each on 16 vCPUs (AMD EPYC).", "r²SCAN+rVV10 force constants in VASP, 4 runs (98 to 100 atoms): 473 to 791 s each on 16 vCPUs (AMD EPYC, Intel Xeon).", "r²SCAN+rVV10 elastic constants in VASP, 6 runs (98 to 100 atoms): 585 to 1,247 s each on 16 vCPUs (AMD EPYC, Intel Xeon).", "HSE06 levels in VASP, 4 runs (98 to 100 atoms): 159 to 227 s each on 16 vCPUs (AMD EPYC).", "r²SCAN optical spectrum in VASP, 4 runs (98 to 100 atoms): 433 to 772 s each on 16 vCPUs (AMD EPYC, Intel Xeon)."]}